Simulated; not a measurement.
{"formula": "Fe2Pd5Au2", "space_group": "C2/m", "property": "Bader charges", "method": {"name": "r²SCAN, with Bader's analysis of the density", "program": "our DFT code", "known_error": "In our tests on over 100 crystals, our DFT code's and VASP's mean charges of an element differed by 0.01 e in the median, and by about 0.3 e at most, in perchlorates, where our DFT code's match a calculation with all the electrons."}, "notes": ["Sites are numbered by element in the order of the structure's list, and are given only where an element's atoms differ by 0.05 e or more.", "A Bader charge is not an oxidation state: in a salt it's usually smaller, and in an alloy it also counts how the atoms share the space.", "Our own script averages the atoms' charges, and gives any maximum of the density on a bond between two like atoms of a non-metal or metalloid to those atoms.", "Electrons between the atoms, as in an electride, count as an atom's unless the density has a maximum there.", "The values leave out spin–orbit coupling.", "The remaining notes are on the crystal's structure and ground state.", "r²SCAN puts the magnetic metals Cr, Fe and Co too low in energy beside many of their compounds, so one that has been made can seem unstable, most of all where that element is among its competing phases.", "r²SCAN can give a metal moments that are too large, or that the real one lacks, and can choose the wrong order."], "values": {"mean_charges_e": {"Fe": 0.86, "Pd": -0.18, "Au": -0.42}, "charges_of_unlike_sites_e": {"Pd1": -0.09, "Pd2": -0.19, "Pd3": -0.21}, "mean_basin_volumes_Å3": {"Fe": 10.9, "Pd": 15.4, "Au": 18.3}}, "structure": {"cell": {"a": 11.939, "b": 3.82, "c": 6.249, "beta": 108.32}, "sites": [["Fe", "4i", 0.1242, 0, 0.6831], ["Pd", "2a", 0, 0, 0], ["Pd", "4i", 0.2255, 0, 0.3343], ["Pd", "4i", 0.3344, 0, 0.0063], ["Au", "4i", 0.4461, 0, 0.6617]], "relaxed_in": "r²SCAN", "starting_structure": "a calculated one from the Alexandria database"}, "ground_state": {"method": "r²SCAN", "program": "our DFT code", "energy_above_hull_meV_per_atom": 44, "magnetic_order": "ferromagnetic"}, "run_times": {"this_property": ["Our DFT code, r²SCAN single point with Bader charges (9 atoms, 800 k-points, spin-polarised): 79 s on 16 vCPUs (AMD EPYC)."]}}